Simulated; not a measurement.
{"formula": "Ba6As2IBr3", "space_group": "C2/m", "property": "relaxed structure and formation energy", "method": {"name": "r²SCAN+rVV10", "program": "dft"}, "notes": ["A learned potential took the relaxation's first steps, and DFT finished it. No distortion of lower symmetry was looked for, except any that an order of spins or orbitals brings, so the crystal may be unstable against one.", "The values with spin–orbit coupling rest on a further run, with no atom moved. All the others leave it out.", "The hull is built from a list of measured and predicted phases of these elements, in the same method. Most of those were relaxed by a learned potential and then loosely by DFT, which in a few left the potential's cell as it was.", "The states at the Fermi level are averaged over about 0.1 eV.", "A label such as Ba1 counts that element's sites, in the structure's order.", "The formation energy is relative to bcc Ba, grey As, solid I₂ and solid Br₂.", "Our list of phases has no other structure of this formula, so none was compared."], "structure": {"cell": {"a": 20.514, "b": 4.752, "c": 9.471, "beta": 101.7}, "sites": [["Ba", "4i", 0.1725, 0, 0.1067], ["Ba", "4i", 0.1721, 0, 0.5681], ["Ba", "4i", 0.4912, 0, 0.7341], ["As", "4i", 0.3341, 0, 0.6707], ["I", "2a", 0, 0, 0], ["Br", "2c", 0, 0, 0.5], ["Br", "4i", 0.3382, 0, 0.1665]], "relaxed_in": "r²SCAN+rVV10", "before_relaxation": {"source": "a calculated one from the Alexandria database", "space_group": "C2/m", "cell": {"a": 20.916, "b": 4.802, "c": 9.699, "beta": 102.44}, "sites": [["Ba", "4i", 0.1723, 0, 0.112], ["Ba", "4i", 0.1727, 0, 0.5655], ["Ba", "4i", 0.4894, 0, 0.7335], ["As", "4i", 0.3335, 0, 0.6693], ["I", "2a", 0, 0, 0], ["Br", "2c", 0, 0, 0.5], ["Br", "4i", 0.3376, 0, 0.1651]]}}, "values": {"formation_energy_eV_per_atom": -1.842, "energy_above_hull_meV_per_atom": 22, "cohesive_energy_eV_per_atom": 3.96, "band_gap_eV": 0.0, "states_at_fermi_level_per_eV_per_atom": 0.36, "unenhanced_sommerfeld_coefficient_mJ_per_K2_per_mol_of_atoms": 0.85, "density_g_per_cm3": 4.92, "volume_Å3_per_atom": 37.67, "magnetic_order": "none", "formation_energy_with_spin_orbit_eV_per_atom": -1.839, "band_gap_with_spin_orbit_eV": 0.0, "states_at_fermi_level_with_spin_orbit_per_eV_per_atom": 0.36, "dimensions_of_bonding": 3, "is_polar": false, "nearest_neighbours_Å": {"Ba–As": 3.15, "Ba–Br": 3.28, "Ba–I": 3.44}, "neighbours": {"Ba1": "2 As at 3.20 Å, 3 Br (1 at 3.33 and 2 at 3.49 Å) and 1 I at 3.48 Å [BaAs₂Br₃I octahedron, angles 83 to 96°]", "Ba2": "3 As (2 at 3.26 and 1 at 3.27 Å) and 3 Br (1 at 3.46 and 2 at 3.50 Å) [BaAs₃Br₃ octahedron, angles 86 to 96°]", "Ba3": "1 As at 3.15 Å, 3 Br (2 at 3.28 and 1 at 3.43 Å) and 2 I at 3.44 Å [BaAsBr₃I₂ octahedron, angles 84 to 94°]", "As": "6 Ba at 3.15 to 3.27 Å", "I": "6 Ba (4 at 3.44 and 2 at 3.48 Å)", "Br1": "6 Ba (4 at 3.28 and 2 at 3.46 Å)", "Br2": "6 Ba at 3.33 to 3.50 Å"}, "lowest_mixture_of_other_formulas": [{"formula": "Ba3AsBr2", "space_group": "C2/m", "share_of_atoms": 0.667, "formation_energy_eV_per_atom": -1.912, "structure_is_by_analogy": true}, {"formula": "Ba8As3I4Br", "space_group": "R-3m", "share_of_atoms": 0.296, "formation_energy_eV_per_atom": -1.766, "structure_is_from": "Alexandria"}, {"formula": "BaIBr", "space_group": "Pnma", "share_of_atoms": 0.028, "formation_energy_eV_per_atom": -2.372, "structure_is_from": "the Materials Project"}, {"formula": "Ba", "share_of_atoms": 0.009}], "energy_above_that_mixture_meV_per_atom": 22}, "notes_on_the_results": {"notes": ["Through its 2 As, 1 I and 3 Br, Ba1 shares edges with 12 Ba, and corners with 6 Ba (Ba–As/Br/I–Ba 173 to 180°). Through its 3 As and 3 Br, Ba2 shares edges with 12 Ba, and corners with 6 Ba (Ba–As/Br–Ba 173 to 180°). Through its 1 As, 2 I and 3 Br, Ba3 shares edges with 12 Ba, and corners with 6 Ba (Ba–As/Br/I–Ba 174 to 180°).", "No moments survive from a start with parallel spins."], "on_the_method": {"known_error": "On compounds with a large volume per atom in our tests, it missed measured formation enthalpies by 0.06 eV per atom and volumes by 1.7% on average. Its competing phases and elements may have used any of our builds. Put on one zero, their energies agreed within 0.13 meV per atom in nine of ten, but about one magnetic run in fifty ended in another state."}}, "run_times": {"relaxation_and_ground_state": ["The learned potential PET-MAD, first guess at the structure, which DFT may not use (12 atoms): 7 s on 4 vCPUs (AMD EPYC).", "r²SCAN+rVV10 single point (12 atoms, 25 k-points, spin-polarised): 52 s on 4 vCPUs (Intel Xeon).", "r²SCAN+rVV10 single point, 2 runs (12 atoms, 80 k-points, light settings): 10 s and 16 s (spin-polarised) on 16 vCPUs (Intel Xeon).", "r²SCAN+rVV10 relaxation, 2 runs (12 atoms): 22 s (96 k-points, 6 steps) and 32 s (240 k-points, 4 steps) on 16 vCPUs (Intel Xeon).", "r²SCAN+rVV10 single point with band energies (12 atoms, 120 k-points, bands at 177 k-points): 36 s on 16 vCPUs (Intel Xeon).", "r²SCAN+rVV10 single point with density of states (12 atoms, 36 k-points, 288-point k-mesh for the density of states): 24 s on 16 vCPUs (Intel Xeon).", "r²SCAN+rVV10+SOC single point with density of states (12 atoms, 36 k-points, 288-point k-mesh for the density of states): 38 s on 16 vCPUs (Intel Xeon).", "Together these used 51 vCPU-minutes."]}}